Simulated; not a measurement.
{"property": "hyperfine couplings of a paramagnetic defect, as ESR and ENDOR would see them", "host": "diamond", "formula": "C", "defect": "Li on a site of C", "symbol": "Li_C", "charge": -1, "spin_S": "1", "method": "Every coupling is calculated by DFT, and not measured, in the plane-wave PAW program VASP 6.6.1 (a patched build), with the tensors as in Szász, Hornos, Marsman and Gali (Phys. Rev. B 88, 075202). Each is under its method's name: the screened hybrid HSE06; DD-PBE0, an unscreened hybrid with a share of 1/ε∞ = 0.173 of exact exchange (with ε∞ from r²SCAN in our DFT code); the meta-GGA r²SCAN; or the GGA PBEsol. With less exact exchange a trapped carrier tends to spread further. The cell has 216 sites, on r²SCAN's lattice from our DFT code, with the Γ point alone, a cutoff of 435 eV and the PAW files C and Li_sv_GW. The starting structure and the spin came from an earlier search over sites, shapes and spins, in r²SCAN and HSE06 in our DFT code. That state was first relaxed more tightly in HSE06 in that program. HSE06 relaxed it at that spin, aiming at forces under 0.05 eV/Å. Each method was then made self-consistent at that one structure and spin, from HSE06's orbitals. The contact term includes VASP's perturbative term for the core's polarisation at C, which VASP finds with a GGA's potential in every method. The calculation is scalar-relativistic, with no spin–orbit coupling, and so has no g shift and no orbital term. It has no vibrations either. Nuclear spins, moments and abundances are from EasySpin's table, after Stone (IAEA INDC(NDS)-0658 and 0650).", "lab_check": "For nuclei other than transition-metal guests' own, the method passed its check against 73 measured couplings of 45 centres: HSE06's median error in a coupling's size was 7%, with 65 within 30%. DD-PBE0's was 7%, r²SCAN's 10% and PBEsol's 19%. HSE06's median error in 16 measured quadrupole couplings' sizes was 8%, and 58 of 71 centres had the point group of their source's model. Signs weren't checked, and many of the measured values were read from abstracts or from others' tables. Another 8 measured centres have no finished calculation.", "known_error": "In tests in HSE06 on a few centres, the largest coupling of the atom with the most spin changed by up to 7% in a cell twice as large (5 centres, in SiC, AlN, Si₃N₄ and HfO₂), by up to 3% with a higher cutoff and finer grids (9 centres), and by under 1% when relaxed further (10). In the first two of those tests, weaker couplings changed by up to 11% and 6%. All of those were at the Γ point. For five more centres in smaller cells of InGaZnO₄, In₂O₃ and ZnO, three of them at a mean-value point, the higher cutoff and finer grids changed none by over 4%. In narrower gaps the spin reaches further, and the errors are larger: for Se⁺ in Si, in PBEsol, 512 sites on a mesh changed the nearest Si's coupling by about 20%, and a weaker one by over a factor of two. Each PAW file was tested on a few small radicals or free ions, against all-electron X2C in PySCF in the same functional, with the coupling's operator by our own code. Each isotope below has VASP's error in a for the worst test with s-like spin, and for the worst with pure p or d spin, whose a comes from polarisation alone, where there was such a test. Those errors are percentages of the all-electron HSE06 value, and a positive one lies on the side away from zero. With p or d spin, much of r²SCAN's and PBEsol's difference from HSE06 in a is this error in the core's treatment, so b and the atoms' spins compare the functionals more fairly. The field gradients weren't tested in that way. Quadrupole couplings of B, Zn, Ga, Ge and In may be somewhat off. Searching 47 defects again, with three times the random moves, found a state that was over 0.1 eV lower at 5 of their 154 stable charges (3%), all in oxides.", "definitions": "Couplings are for H = S·A·I, with the state's whole spin S, and include the sign of the isotope's magnetic moment. The isotropic part a is the contact term. The axial part b is half of the dipolar principal value of largest size, so an axial tensor has a + 2b along its axis and a − b across it. At g = 2, 28.0 MHz splits a line by 1 mT. Vzz is the electric field gradient's principal value of largest size, and η is |Vxx − Vyy|/|Vzz|. In the methods other than HSE06, b and Vzz are from the principal values whose axes lie nearest to HSE06's. An atom's spin is the net spin, in electrons, of all the space that is nearer to it than to any other atom, so a vacancy's is shared among its neighbours. The parts by angular momentum are those within its PAW sphere, which misses much of a diffuse orbital and can take in some of a neighbour's. Places are in Å from the defect's middle. They and the axes are in the Cartesian frame of the primitive cell below. A small v is a vacancy.", "notes": ["Another state, with S = 0, was relaxed too, and in HSE06 lies 0.23 eV above this one.", "The quadrupole coupling of Li may be somewhat too large. "], "structure_in_HSE06": {"in_words": "One Li lies on a 4-fold site of C, with 8 C at 1.69 to 2.43 Å.", "atoms_as_element_x_y_z_spin": ["Li 0.00 0.00 0.00 0.19", "C 1.03 -0.84 -1.03 0.19", "C -1.03 -0.84 1.03 0.19", "C 1.00 1.15 1.00 0.46", "C -1.00 1.15 -1.00 0.46"]}, "spin_on_all_atoms_by_element": {"HSE06": {"C": 1.81, "Li": 0.19}, "DD-PBE0": {"C": 1.81, "Li": 0.19}, "r²SCAN": {"C": 1.82, "Li": 0.18}, "PBEsol": {"C": 1.81, "Li": 0.19}}, "isotopes": {"⁷Li": {"I": "3/2", "γ/2π_MHz/T": 16.548, "Q_barn": -0.04, "natural_abundance_percent": 92.41, "tests_on_radicals": {"with s-like spin": {"all_electron_a_in_HSE06_MHz": 385, "VASP's_error_percent": {"HSE06": -5, "r²SCAN": -7, "PBEsol": -4}}}}, "¹³C": {"I": "1/2", "γ/2π_MHz/T": 10.708, "natural_abundance_percent": 1.07, "tests_on_radicals": {"with s-like spin": {"all_electron_a_in_HSE06_MHz": 288, "VASP's_error_percent": {"HSE06": 1, "r²SCAN": 9, "PBEsol": 5}}, "with pure p spin": {"all_electron_a_in_HSE06_MHz": 83.2, "VASP's_error_percent": {"HSE06": 5, "r²SCAN": 40, "PBEsol": 19}}, "VASP's_error_in_b_in_HSE06_percent": 3}}}, "about_the_shells": "No symmetry was imposed on the runs. The approximate point group has those of the crystal's operations that keep the nearby atoms within 0.07 Å (0.2 Å in a flexible network, if its bonds match), and the main spins and their couplings within 15%, in HSE06 or on a mesh if one was run. Spins and tensors are averaged over it, since the supercell and its k-point often have less symmetry than the defect. Where they split like nuclei by more than that, the group found is too low. A shell is the nuclei of one element that lie about as far from the defect's middle and whose principal values match within about 5% of the largest, by symmetry or by chance. Its values are their mean, and its place, neighbours and axis are those of one of them. Only the defect's own atoms, those with the most spin and the most strongly coupled are given, and none that lies nearly as close to the defect's image in the next cell. The values are for one frozen structure, whose spin can be gathered on fewer atoms than ESR finds. A real centre that hops or tunnels between like distortions shows their average, and one on another of the host's sites may differ.", "approximate_point_group": "C2v", "shells": [{"nucleus": "⁷Li", "count": 1, "role": "the defect's own", "place_Å": "0.00 0.00 0.00", "from_the_nearest_atom_with_the_most_spin_Å": 1.82, "neighbours": "8 C at 1.69 to 2.43 Å", "spin_on_each_atom": {"HSE06": 0.189, "DD-PBE0": 0.19, "r²SCAN": 0.181, "PBEsol": 0.192}, "spin_in_its_sphere_in_HSE06": {"s": 0.002, "p": 0.055, "d": 0.002}, "isotropic_a_MHz": {"HSE06": 2.66, "DD-PBE0": 6.12, "PBEsol": 11.6}, "axial_b_MHz": {"HSE06": -2.92, "DD-PBE0": -2.8, "r²SCAN": -2.79, "PBEsol": -2.43}, "principal_values_in_HSE06_MHz": [5.89, 5.27, -3.18], "axis_of_b_in_HSE06": "0.71 0.00 -0.71", "quadrupole_coupling_eQVzz/h_MHz": {"HSE06": 0.65, "DD-PBE0": 0.64, "r²SCAN": 0.61, "PBEsol": 0.57}, "η_in_HSE06": 0.14}, {"nucleus": "¹³C", "count": 2, "role": "the one with the most spin in HSE06", "place_Å": "1.00 1.15 1.00", "neighbours": "3 C at 1.49 to 1.50 Å and 1 Li at 1.82 Å", "spin_on_each_atom": {"HSE06": 0.457, "DD-PBE0": 0.438, "r²SCAN": 0.441, "PBEsol": 0.386}, "spin_in_its_sphere_in_HSE06": {"s": 0.029, "p": 0.297}, "isotropic_a_MHz": {"HSE06": 67.7, "DD-PBE0": 61.8, "r²SCAN": 74.3, "PBEsol": 47.6}, "core's_part_of_a_in_HSE06_MHz": -31.6, "axial_b_MHz": {"HSE06": 27.6, "DD-PBE0": 26.6, "r²SCAN": 27.6, "PBEsol": 23.1}, "principal_values_in_HSE06_MHz": [123, 40.4, 39.8], "axis_of_b_in_HSE06": "0.58 0.57 0.58"}, {"nucleus": "¹³C", "count": 2, "place_Å": "1.03 -0.84 -1.03", "from_the_nearest_atom_with_the_most_spin_Å": 2.85, "neighbours": "3 C at 1.47 to 1.49 Å and 1 Li at 1.69 Å", "spin_on_each_atom": {"HSE06": 0.194, "DD-PBE0": 0.198, "r²SCAN": 0.193, "PBEsol": 0.198}, "spin_in_its_sphere_in_HSE06": {"s": 0.011, "p": 0.131}, "isotropic_a_MHz": {"HSE06": 24.4, "DD-PBE0": 22.4, "r²SCAN": 25.2, "PBEsol": 17.0}, "core's_part_of_a_in_HSE06_MHz": -14.1, "axial_b_MHz": {"HSE06": 12.4, "DD-PBE0": 12.6, "r²SCAN": 12.6, "PBEsol": 12.2}, "principal_values_in_HSE06_MHz": [49.1, 12.1, 11.9], "axis_of_b_in_HSE06": "-0.53 0.66 0.53"}, {"nucleus": "¹³C", "count": 2, "place_Å": "2.68 1.04 2.68", "from_the_nearest_atom_with_the_most_spin_Å": 2.39, "neighbours": "4 C at 1.53 to 1.55 Å", "spin_on_each_atom": {"HSE06": 0.035, "DD-PBE0": 0.034, "r²SCAN": 0.036, "PBEsol": 0.034}, "spin_in_its_sphere_in_HSE06": {"s": 0.005, "p": 0.023}, "isotropic_a_MHz": {"HSE06": 14.2, "DD-PBE0": 13.7, "r²SCAN": 15.5, "PBEsol": 12.5}, "core's_part_of_a_in_HSE06_MHz": -2.27, "axial_b_MHz": {"HSE06": 2.4, "DD-PBE0": 2.36, "r²SCAN": 2.51, "PBEsol": 2.26}, "principal_values_in_HSE06_MHz": [19.0, 11.9, 11.8], "axis_of_b_in_HSE06": "0.61 0.50 0.61"}, {"nucleus": "¹³C", "count": 4, "place_Å": "-2.69 2.83 -0.89", "from_the_nearest_atom_with_the_most_spin_Å": 2.38, "neighbours": "4 C at 1.53 to 1.55 Å", "spin_on_each_atom": {"HSE06": 0.033, "DD-PBE0": 0.032, "r²SCAN": 0.034, "PBEsol": 0.031}, "spin_in_its_sphere_in_HSE06": {"s": 0.004, "p": 0.022}, "isotropic_a_MHz": {"HSE06": 13.3, "DD-PBE0": 12.8, "r²SCAN": 14.5, "PBEsol": 11.6}, "core's_part_of_a_in_HSE06_MHz": -2.16, "axial_b_MHz": {"HSE06": 2.29, "DD-PBE0": 2.25, "r²SCAN": 2.4, "PBEsol": 2.14}, "principal_values_in_HSE06_MHz": [17.9, 11.1, 11.0], "axis_of_b_in_HSE06": "0.62 -0.61 0.50"}, {"nucleus": "¹³C", "count": 4, "place_Å": "0.89 -2.54 -2.69", "from_the_nearest_atom_with_the_most_spin_Å": 4.48, "neighbours": "4 C at 1.53 to 1.55 Å", "spin_on_each_atom": {"HSE06": 0.016, "DD-PBE0": 0.017, "r²SCAN": 0.017, "PBEsol": 0.018}, "spin_in_its_sphere_in_HSE06": {"s": 0.002, "p": 0.01}, "isotropic_a_MHz": {"HSE06": 6.59, "DD-PBE0": 6.72, "r²SCAN": 7.32, "PBEsol": 6.88}, "core's_part_of_a_in_HSE06_MHz": -0.99, "axial_b_MHz": {"HSE06": 1.17, "DD-PBE0": 1.2, "r²SCAN": 1.24, "PBEsol": 1.24}, "principal_values_in_HSE06_MHz": [8.92, 5.43, 5.41], "axis_of_b_in_HSE06": "-0.44 0.65 0.62"}, {"nucleus": "¹³C", "count": 4, "place_Å": "1.79 1.93 0.00", "from_the_nearest_atom_with_the_most_spin_Å": 1.49, "neighbours": "4 C at 1.49 to 1.55 Å", "spin_on_each_atom": {"HSE06": 0.0, "DD-PBE0": 0.002, "r²SCAN": -0.001, "PBEsol": 0.006}, "spin_in_its_sphere_in_HSE06": {"s": -0.002, "p": -0.007}, "isotropic_a_MHz": {"HSE06": -7.36, "DD-PBE0": -6.58, "r²SCAN": -6.68, "PBEsol": -4.87}, "core's_part_of_a_in_HSE06_MHz": 0.54, "axial_b_MHz": {"HSE06": 0.95, "DD-PBE0": 0.96, "r²SCAN": 1.03, "PBEsol": 0.95}, "principal_values_in_HSE06_MHz": [-8.59, -8.05, -5.45], "axis_of_b_in_HSE06": "0.72 0.69 -0.12"}, {"nucleus": "¹³C", "count": 2, "place_Å": "1.78 0.15 1.78", "from_the_nearest_atom_with_the_most_spin_Å": 1.5, "neighbours": "4 C at 1.50 to 1.55 Å", "spin_on_each_atom": {"HSE06": 0.006, "DD-PBE0": 0.008, "r²SCAN": 0.005, "PBEsol": 0.014}, "spin_in_its_sphere_in_HSE06": {"s": -0.002, "p": -0.003}, "isotropic_a_MHz": {"HSE06": -5.89, "DD-PBE0": -5.14, "r²SCAN": -5.09, "PBEsol": -3.58}, "core's_part_of_a_in_HSE06_MHz": 0.16, "axial_b_MHz": {"HSE06": 1.18, "DD-PBE0": 1.2, "r²SCAN": 1.27, "PBEsol": 1.24}, "principal_values_in_HSE06_MHz": [-7.44, -6.7, -3.53], "axis_of_b_in_HSE06": "0.67 -0.30 0.67"}], "zero_field_splitting": {"about": "It's for H = D(Sz² − S(S+1)/3) + E(Sx² − Sy²), and has only the electrons' magnetic dipole interaction, in one spin-polarised determinant. That leaves out spin–orbit coupling, which matters beside heavier atoms, or where two spins share one atom or a diatomic. It isn't corrected for spin contamination, which can change it by tens of per cent. A D or an E under about 150 MHz can be wholly the supercell's, and where E is near D/3, D's sign means little. Unless symmetry makes it zero, a small E beside a large D is rough, and is given only as a bound. It missed its check against 8 measured centres in diamond, SiC and h-BN: HSE06's median error in D's size was 42%, with 6 too large, and PBEsol's was 23%.", "D_MHz": {"HSE06": -2222, "DD-PBE0": 1982, "r²SCAN": -2045, "PBEsol": 1576}, "size_of_E_MHz": {"HSE06": 718, "DD-PBE0": 642, "r²SCAN": 671, "PBEsol": 438}, "axis_in_HSE06": "0.71 0.00 0.71"}, "agreement_between_methods": {"about": "Each is against HSE06. The overlap is 1 − Σ|s − s′|/Σ(|s| + |s′|) over all atoms, and is 1 where their spins are the same. The counts and the mean are over the shells above that have a principal value of 5 MHz or more in HSE06, and the mean is of the changes' sizes, in the principal value whose axis lies nearest to that of HSE06's largest.", "DD-PBE0": {"overlap_of_the_atoms'_spins": 0.98, "shells_with_the_same_sign_of_a": "8 of 8", "same_strongest_shell": true, "mean_change_in_the_largest_principal_value_percent": 12}, "r²SCAN": {"overlap_of_the_atoms'_spins": 0.97, "shells_with_the_same_sign_of_a": "7 of 7", "same_strongest_shell": true, "mean_change_in_the_largest_principal_value_percent": 7}, "PBEsol": {"overlap_of_the_atoms'_spins": 0.93, "shells_with_the_same_sign_of_a": "8 of 8", "same_strongest_shell": true, "mean_change_in_the_largest_principal_value_percent": 33}}, "host_crystal": {"space_group": "Fd-3m", "primitive_cell_Å": ["0.0000 1.7799 -1.7799", "-1.7799 -1.7799 0.0000", "0.0000 1.7799 1.7799"], "supercell_matrix": [[-3, 0, 3], [-3, 0, -3], [-3, -6, -3]], "nearest_image_Å": 10.7}, "run_times": ["a rough start in PBEsol or PBEsol+U, an HSE06 relaxation, and the couplings in HSE06 and then in the three other methods, in VASP (216 atoms): 4,367 s on 16 vCPUs (Intel Xeon).", "a rough start in PBEsol or PBEsol+U and an HSE06 relaxation of the other state, in VASP (216 atoms): 4,248 s on 16 vCPUs (Intel Xeon)."]}